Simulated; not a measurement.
{"formula": "RbBi(SCN)4", "space_group": "P2_12_12", "property": "elastic stiffness", "method": {"name": "r²SCAN, from the stresses under strains of about 1% with the atoms relaxed, at 0 K", "program": "dft", "known_error": "In our tests of r²SCAN on semiconductors and insulators without moments, the bulk modulus was typically 6% from the measured one (167 crystals), and the shear modulus 4%, mostly too high (57)."}, "notes": ["The constants are the independent ones, in Voigt's notation, with x along a and y in the plane of a and b.", "The first three moduli are a polycrystal's, as Hill's means of Reuss's and Voigt's bounds, and they give the sound speeds and the Debye temperature. The hydrostatic bulk modulus is a single crystal's, in the limit of zero pressure. The minimum conductivity is Cahill's estimate of what vibrations alone would carry in the same solid fully disordered, at high temperature, and isn't the crystal's.", "An elastically stable crystal can still have unstable vibrations.", "The values leave out spin–orbit coupling.", "The remaining notes are on the crystal's structure and ground state.", "Without spin–orbit coupling, the gap in r²SCAN of a compound of Pb, Bi or Po can be far wider than the real one, as it is in PbTe and Bi₂Te₃.", "With spin–orbit coupling a gap in r²SCAN is usually too narrow, so it needn't be nearer the real one than the gap without."], "caution": "The crystal's structure or ground state is in some doubt; see the notes after the results.", "structure": {"cell": {"a": 7.886, "b": 11.153, "c": 6.583}, "sites": [["Rb", "2a", 0, 0, 0.1547], ["Bi", "2b", 0, 0.5, 0.5347], ["C", "4c", 0.0427, 0.3657, 0.9444], ["C", "4c", 0.196, 0.7562, 0.614], ["N", "4c", 0.1263, 0.4001, 0.8056], ["N", "4c", 0.2161, 0.6516, 0.598], ["S", "4c", 0.0744, 0.6796, 0.1275], ["S", "4c", 0.1645, 0.8987, 0.6387]], "relaxed_in": "r²SCAN", "starting_structure": "a measured one from the Crystallography Open Database"}, "values": {"bulk_modulus_GPa": 12.2, "shear_modulus_GPa": 8.5, "young_modulus_GPa": 20.7, "poisson_ratio": 0.22, "elastically_stable": true, "elastic_constants_GPa": {"C11": 17.7, "C12": 10.6, "C13": 5.8, "C22": 41.7, "C23": 0.4, "C33": 22.1, "C44": 6.3, "C55": 7.3, "C66": 10.5}, "density_g_per_cm3": 3.02, "hydrostatic_bulk_modulus_GPa": 11.6, "bulk_modulus_bounds_GPa": [11.6, 12.8], "shear_modulus_bounds_GPa": [7.9, 9.1], "universal_anisotropy_index": 0.91, "bulk_over_shear_modulus": 1.43, "young_moduli_along_x_y_z_GPa": [13.5, 34.9, 19.9], "linear_compressibilities_along_x_y_z_per_TPa": [36.2, 14.4, 35.5], "longitudinal_sound_speed_km_per_s": 2.79, "transverse_sound_speed_km_per_s": 1.68, "mean_sound_speed_km_per_s": 1.85, "debye_temperature_K": 201, "minimum_lattice_thermal_conductivity_W_per_m_K": 0.45}, "ground_state": {"method": "r²SCAN", "program": "dft", "energy_above_hull_meV_per_atom": 250, "magnetic_order": "none"}, "notes_on_the_results": {"notes": ["The remaining notes are on the crystal's structure and ground state.", "The crystal's relaxation moved far from the starting structure."]}, "run_times": {"this_property": ["r²SCAN relaxation in a fixed cell for the elastic constants, 7 runs (28 atoms, 36 k-points): from 21 s (3 steps) to 52 s (8 steps) on 16 vCPUs (AMD EPYC), summing to 4.6 min."]}}